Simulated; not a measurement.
{"formula": "NbCoZn2", "space_group": "F-43m", "property": "relaxed structure and formation energy", "method": {"name": "r²SCAN", "program": "dft", "known_error": "On magnetic metals in our tests, it missed measured formation enthalpies by 0.08 eV per atom and volumes by 2% on average. Its competing phases and elements may have used any of our builds. Put on one zero, their energies agreed within 0.13 meV per atom in nine of ten, but about one magnetic run in fifty ended in another state."}, "notes": ["A learned potential took the relaxation's first steps, and DFT finished it. No distortion of lower symmetry was looked for, except any that an order of spins or orbitals brings, so the crystal may be unstable against one.", "The hull is built from a list of measured and predicted phases of these elements, in the same method. Most of those were relaxed by a learned potential and then loosely by DFT, which in a few left the potential's cell as it was.", "In our tests the cohesive energies of 22 transition metals missed by 0.4 eV per atom on average, and a compound carries its elements' errors in proportion.", "A label such as Zn1 counts that element's sites, in the structure's order.", "The formation energy is relative to bcc Nb, ferromagnetic fcc Co (lower in r²SCAN than its usual form) and hcp Zn.", "Our list of phases has no other structure of this formula, so none was compared.", "r²SCAN puts the magnetic metals Cr, Fe and Co too low in energy beside many of their compounds, so one that has been made can seem unstable, most of all where that element is among its competing phases. In our tests, the formation energies of CoSb, Co₂P, Zr₂Co, HfCo₂, FeGe, FeSi and Cr₃Si lay about 0.1 to 0.2 eV per atom above measured ones, but those of Pt's alloys with Cr or Fe (CrPt₃, FePt, FePt₃ and Fe₃Pt) lay about as far below."], "caution": "Some of these results are doubtful; see the notes after them.", "structure": {"cell": {"a": 6.021}, "sites": [["Nb", "4a", 0, 0, 0], ["Co", "4c", 0.25, 0.25, 0.25], ["Zn", "4b", 0.5, 0.5, 0.5], ["Zn", "4d", 0.75, 0.75, 0.75]], "relaxed_in": "r²SCAN", "before_relaxation": {"source": "a calculated one from the Open Quantum Materials Database", "space_group": "F-43m", "cell": {"a": 6.05}, "sites": [["Nb", "4a", 0, 0, 0], ["Co", "4c", 0.25, 0.25, 0.25], ["Zn", "4b", 0.5, 0.5, 0.5], ["Zn", "4d", 0.75, 0.75, 0.75]]}}, "values": {"formation_energy_eV_per_atom": -0.062, "energy_above_hull_meV_per_atom": 130, "cohesive_energy_eV_per_atom": 3.59, "band_gap_eV": 0.0, "states_at_fermi_level_per_eV_per_atom": 0.1, "unenhanced_sommerfeld_coefficient_mJ_per_K2_per_mol_of_atoms": 0.22, "density_g_per_cm3": 8.6, "volume_Å3_per_atom": 13.64, "magnetic_order": "antiferromagnetic", "kind_of_order_is_decided_in_this_method": true, "net_moment_μB_per_formula_unit": 0.0, "dimensions_of_bonding": 3, "is_polar": false, "nearest_neighbours_Å": {"Co–Zn": 2.61, "Nb–Co": 2.61, "Nb–Zn": 2.61}, "neighbours": {"Nb": "4 Co at 2.61 Å and 10 Zn (4 at 2.61 and 6 at 3.01 Å)", "Co": "10 Zn (4 at 2.61 and 6 at 3.01 Å) and 4 Nb at 2.61 Å", "Zn1": "4 Co at 2.61 Å, 4 Zn at 2.61 Å and 6 Nb at 3.01 Å", "Zn2": "4 Nb at 2.61 Å, 4 Zn at 2.61 Å and 6 Co at 3.01 Å"}, "lowest_mixture_of_other_formulas": [{"formula": "NbZn3", "space_group": "Pm-3m", "share_of_atoms": 0.5, "formation_energy_eV_per_atom": -0.203, "structure_is_from": "the Materials Project"}, {"formula": "NbCo2Zn", "space_group": "Fm-3m", "share_of_atoms": 0.5, "formation_energy_eV_per_atom": -0.182, "structure_is_from": "the Materials Project"}], "energy_above_that_mixture_meV_per_atom": 130}, "notes_on_the_results": {"notes": ["The states at the Fermi level are averaged over about 0.1 eV. Its bands overlap so little that this average may be what gives it most of them, so they and the Sommerfeld coefficient are only rough.", "Only some starts reach its moments, and DFT often gives such a metal moments that the real one lacks, so this one's may not be real.", "In its magnetic order, a distortion strains the crystal by up to 0.3%, which is averaged out in the structure that is given.", "It has no gap, as the valence and conduction bands overlap, by at least 0.05 eV."]}, "run_times": {"relaxation_and_ground_state": ["The learned potential PET-OMat, first guess at the structure, which DFT may not use (4 atoms): 8 s on 4 vCPUs (AMD EPYC).", "r²SCAN single point, 14 runs: from 2 s (4 atoms, 6×6×6 k-mesh, light settings) to 38 s (16 atoms, 128 k-points, spin-polarised, light settings) on 4 vCPUs, summing to 2.3 min.", "r²SCAN relaxation, 4 runs (4 atoms, 9×9×9 k-mesh, spin-polarised, 5 steps): 13 to 16 s each on 4 vCPUs, summing to 57 s.", "r²SCAN relaxation (8 atoms, 196 k-points, spin-polarised, 5 steps): 10 s on 16 vCPUs (AMD EPYC).", "r²SCAN single point with band energies, 3 runs (8 atoms, 864 k-points, spin-polarised): from 10 s (bands at 10 k-points) to 31 s (bands at 663 k-points) on 16 vCPUs (AMD EPYC), summing to 59 s.", "Together these used 32 vCPU-minutes."]}}